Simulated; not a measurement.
{"formula": "Nb3Br8", "space_group": "R-3m", "property": "the optical frequencies, with the atoms that move in each", "method": {"name": "lattice dynamics at Γ, starting from the crystal as relaxed in PBE+D3", "program": "our DFT code", "run_in": "PBE+D3", "as_run": ["Our DFT code calculated the vibrations at Γ by perturbation theory in PBE+D3, for the relaxed crystal."], "in_general": "The harmonic frequencies at the zone centre of the primitive cell are calculated in the ground state's own method and magnetic order, for a metal or an insulator. They leave out the longitudinal shift, anharmonicity and the rest of the zone, so they can't show that a crystal is stable. Against 15 or more crystals' measurements, r²SCAN's and HSE06's highest frequency was typically 2 or 3% off, more if soft. Our DFT code gives the force constants, or VASP the forces on displaced atoms, from which our own scripts take them. The scripts impose the crystal's symmetry and the acoustic sum rule, and find the modes."}, "notes": ["Our DFT code calculated the vibrations at Γ by perturbation theory in PBE+D3, for the relaxed crystal."], "structure": {"cell": {"a": 7.059, "c": 38.606}, "sites": [["Nb", "18h", 0.1353, 0.8647, 0.4158], ["Br", "6c", 0, 0, 0.2144], ["Br", "6c", 0, 0, 0.3647], ["Br", "18h", 0.1634, 0.8366, 0.9549], ["Br", "18h", 0.1668, 0.8332, 0.539]], "relaxed_in": "PBE+D3", "starting_structure": "a measured one from the Crystallography Open Database"}, "values": {"lowest_optical_vibration_at_Γ_in_cm⁻¹": 20, "highest_vibration_at_Γ_without_the_longitudinal_shift_in_cm⁻¹": 305}, "notes_on_the_results": {"notes": ["Optical vibrations at Γ in cm⁻¹, each with the element that has the largest share of its kinetic energy: 20 (×2, 67% Br), 46 (68% Br), 71 (×2, 98% Br), 71 (×2, 99% Br), 84 (×2, 91% Br), 87 (72% Br), 91 (×2, 89% Br), 91 (71% Br), 116 (×2, 84% Br), 119 (97% Br), 120 (×2, 86% Br), 121 (98% Br), 124 (99% Br), 128 (100% Br), 131 (×2, 89% Br), 132 (×2, 90% Br), 139 (94% Br), 140 (100% Br), 141 (100% Br), 142 (92% Br), 144 (×2, 93% Br), 145 (×2, 91% Br), 158 (×2, 89% Br), 160 (×2, 85% Br), 167 (96% Br), 169 (95% Br), 180 (×2, 95% Br), 180 (×2, 96% Br), 191 (85% Br), 199 (87% Br), 201 (×2, 63% Nb), 202 (×2, 62% Nb), 215 (71% Nb), 216 (72% Nb), 247 (×2, 78% Nb), 248 (×2, 77% Nb), 272 (79% Nb), 274 (81% Nb), 278 (×2, 68% Nb), 279 (×2, 68% Nb), 298 (60% Nb), 305 (60% Nb). In a polar crystal these are the transverse frequencies.", "Each element's frequency in cm⁻¹, if one of its atoms moved in every primitive cell, all in step, with the other atoms held, as a root mean square over sites and directions: Nb 219 and Br 149. The root mean square of all the frequencies at Γ, with the three acoustic ones as zero, is 171 cm⁻¹."]}, "run_times": {"this_calculation": ["Our DFT code, PBE+D3 DFPT Γ-point phonons with their ground state (22 atoms, 196 k-points): 30 min on 16 vCPUs (AMD EPYC)."]}}